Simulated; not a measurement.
{"formula": "Tl2MnBr3Cl", "space_group": "Immm", "property": "relaxed structure and formation energy", "method": {"name": "r²SCAN+U+rVV10 (U = 1.7 eV on Mn)", "program": "our DFT code", "known_error": "On oxides and halides with a U in our tests, it missed measured formation enthalpies by 0.03 eV per atom and volumes by 2% on average. Its competing phases and elements may have used any of our builds. Put on one zero, their energies agreed within 0.13 meV per atom in nine of ten, but about one magnetic run in fifty ended in another state."}, "notes": ["A learned potential took the relaxation's first steps, and DFT finished it. No distortion of lower symmetry was looked for, except any that an order of spins or orbitals brings, so the crystal may be unstable against one.", "The values with spin–orbit coupling rest on a further run, with no atom moved and the spins started along c. All the others leave it out. In our tests on six compounds, our DFT code and VASP differed by 0.01 eV per atom on average in the coupling's effect on the formation energy.", "The hull is built from a list of measured and predicted phases of these elements, in the same method. Most of those were relaxed by a learned potential and then loosely by DFT, which in a few left the potential's cell as it was.", "The energies of the metals with a U, and of O₂, F₂ and Cl₂, each have a shift that is fitted to measured formation enthalpies.", "A label such as Br1 counts that element's sites, in the structure's order.", "The formation energy is relative to hcp Tl, Mn's fitted energy, solid Br₂ and Cl₂'s fitted energy.", "Our list of phases has no other structure of this formula, so none was compared.", "Its gap is called direct or indirect in the zone of the magnetic cell, which is twice as large as the crystal's primitive cell and folds its bands.", "In our tests on five chlorides and bromides, the gap in r²SCAN with a U was up to 1.5 eV too narrow.", "With spin–orbit coupling a gap in r²SCAN+U+rVV10 is usually too narrow, so it needn't be nearer the real one than the gap without.", "r²SCAN+U+rVV10 can choose the wrong magnetic order, or give one to a crystal that really has none."], "values": {"formation_energy_eV_per_atom": -1.147, "energy_above_hull_meV_per_atom": 30, "band_gap_eV": 3.55, "gap_is_direct": false, "least_direct_gap_eV": 3.56, "density_g_per_cm3": 5.75, "volume_Å3_per_atom": 30.5, "magnetic_order": "antiferromagnetic", "kind_of_order_is_decided_in_this_method": true, "net_moment_μB_per_formula_unit": 0.0, "formation_energy_with_spin_orbit_eV_per_atom": -1.093, "band_gap_with_spin_orbit_eV": 3.24, "dimensions_of_bonding": 3, "is_polar": false, "nearest_neighbours_Å": {"Mn–Cl": 2.47, "Mn–Br": 2.62, "Tl–Br": 3.22}, "neighbours": {"Tl": "7 Br (1 at 3.22, 2 at 3.40 and 4 at 3.61 Å)", "Mn": "2 Cl at 2.47 Å and 4 Br (2 at 2.62 and 2 at 2.70 Å) [MnCl₂Br₄ octahedron]", "Br1": "2 Mn at 2.62 Å (180° apart) and 4 Tl at 3.40 Å", "Br2": "1 Mn at 2.70 Å and 5 Tl (1 at 3.22 and 4 at 3.61 Å)", "Cl": "2 Mn at 2.47 Å (180° apart)"}, "shortest_distances_of_other_pairs_Å": {"Tl–Cl": 3.52}, "lowest_mixture_of_other_formulas": [{"formula": "TlMnBr3", "space_group": "Pnma", "share_of_atoms": 0.476, "formation_energy_eV_per_atom": -1.159, "structure_is_by_analogy": true}, {"formula": "TlBr", "space_group": "Pm-3m", "share_of_atoms": 0.286, "formation_energy_eV_per_atom": -0.954, "structure_is_from": "the Materials Project"}, {"formula": "TlMnCl3", "space_group": "Pnma", "share_of_atoms": 0.238, "formation_energy_eV_per_atom": -1.48, "structure_is_from": "the Materials Project"}], "energy_above_that_mixture_meV_per_atom": 30}, "structure": {"cell": {"a": 4.932, "b": 5.235, "c": 16.539}, "sites": [["Tl", "4i", 0, 0, 0.3582], ["Mn", "2a", 0, 0, 0], ["Br", "2d", 0.5, 0, 0.5], ["Br", "4i", 0, 0, 0.1633], ["Cl", "2b", 0, 0.5, 0.5]], "relaxed_in": "r²SCAN+U+rVV10 (U = 1.7 eV on Mn)", "before_relaxation": {"source": "a calculated one from the Alexandria database", "space_group": "Immm", "cell": {"a": 4.995, "b": 5.343, "c": 16.82}, "sites": [["Tl", "4i", 0, 0, 0.3572], ["Mn", "2a", 0, 0, 0], ["Br", "2d", 0.5, 0, 0.5], ["Br", "4i", 0, 0, 0.1605], ["Cl", "2b", 0, 0.5, 0.5]]}}, "notes_on_the_results": {"notes": ["Through its 7 Br, Tl shares faces with 2 Tl, edges with 7 Tl and 4 Mn, and corners with 6 Tl and 1 Mn. Through its 4 Br and 2 Cl, Mn shares edges with 8 Tl, and corners with 2 Tl and 4 Mn (Mn–Cl/Br–Mn 180°).", "Occupations of the d shells' natural orbitals, out of 1 for each spin, with U = 1.7 eV on Mn: Mn, majority 1.00 × 3, 0.99 × 2 and minority 0.11 × 2, 0.03 × 3."]}, "run_times": {"relaxation_and_ground_state": ["The learned potential PET-OMat, first guess at the structure, which DFT may not use (7 atoms): 8 s on 4 vCPUs (Intel Xeon).", "Our DFT code, r²SCAN+U+rVV10 single point, 6 runs (spin-polarised): from 8 s (7 atoms, 32 k-points, light settings) to 16 s (7 atoms, 48 k-points) on 4 vCPUs (Intel Xeon), summing to 70 s.", "Our DFT code, r²SCAN+U+rVV10 single point, 2 runs (14 atoms, 32 k-points, spin-polarised, light settings): 5 to 9 s each on 16 vCPUs (Intel Xeon).", "Our DFT code, r²SCAN+U+rVV10 relaxation, 3 runs (spin-polarised): from 6 s (7 atoms, 48 k-points, 6 steps) to 16 s (14 atoms, 90 k-points, 4 steps) on 16 vCPUs (Intel Xeon), summing to 29 s.", "Our DFT code, r²SCAN+U+rVV10 single point with band energies, 4 runs (14 atoms, spin-polarised): from 13 s (16 k-points, bands at 12 k-points) to 33 s (90 k-points, bands at 45 k-points) on 16 vCPUs, summing to 89 s.", "Our DFT code, r²SCAN+U+rVV10+SOC single point with band energies, 2 runs (14 atoms, 16 k-points): 24 s (bands at 12 k-points) and 29 s (with a search for the band edges over many further k-points) on 16 vCPUs (Intel Xeon).", "Together these used 55 vCPU-minutes."]}}